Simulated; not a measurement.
{"formula": "CaSn3", "space_group": "P4mm", "property": "Bader charges", "method": {"name": "r²SCAN, with Bader's analysis of the density", "program": "our DFT code", "known_error": "In our tests on over 100 crystals, our DFT code's and VASP's mean charges of an element differed by 0.01 e in the median, and by about 0.3 e at most, in perchlorates, where our DFT code's match a calculation with all the electrons."}, "notes": ["Sites are numbered by element in the order of the structure's list, and are given only where an element's atoms differ by 0.05 e or more.", "A Bader charge is not an oxidation state: in a salt it's usually smaller, and in an alloy it also counts how the atoms share the space.", "Our own script averages the atoms' charges, and gives any maximum of the density on a bond between two like atoms of a non-metal or metalloid to those atoms.", "Electrons between the atoms, as in an electride, count as an atom's unless the density has a maximum there.", "The values leave out spin–orbit coupling.", "The remaining notes are on the crystal's structure and ground state.", "r²SCAN puts grey tin, the reference for Sn, about 0.1 eV per atom too far below white tin, the metal (against the real difference in Mehl et al., arXiv:2010.07168). So a metal's formation energy can be about 0.1 eV too high for each Sn atom, as our fit to measured intermetallics also finds, with a wide scatter. That changes its energy above the hull only where elemental Sn is a competing phase."], "values": {"mean_charges_e": {"Ca": 1.34, "Sn": -0.45}, "charges_of_unlike_sites_e": {"Sn1": -0.48, "Sn2": -0.43}, "mean_basin_volumes_Å3": {"Ca": 14.6, "Sn": 31.1}}, "structure": {"cell": {"a": 4.719, "c": 4.838}, "sites": [["Ca", "1a", 0, 0, 0], ["Sn", "1b", 0.5, 0.5, 0.0661], ["Sn", "2c", 0.5, 0, 0.5096]], "relaxed_in": "r²SCAN", "starting_structure": "a calculated one from the Open Quantum Materials Database"}, "ground_state": {"method": "r²SCAN", "program": "our DFT code", "energy_above_hull_meV_per_atom": 49, "magnetic_order": "none"}, "run_times": {"this_property": ["Our DFT code, r²SCAN single point with Bader charges (4 atoms, 1,936 k-points): 39 s on 4 vCPUs (Intel Xeon)."]}}